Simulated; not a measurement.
{"formula": "Ba2Au2BiAs", "space_group": "P-6m2", "property": "Mössbauer parameters", "of": {"nucleus": "197Au"}, "method": {"name": "r²SCAN+rVV10", "program": "dft", "known_error": "Those of linear gold(I) were 11 to 38% too small, and those of square-planar gold(III) up to 1.9 mm/s off, most of all where the measured one is near zero."}, "notes": ["Spin–orbit coupling is left out, which can move the gradients at and beside Au and Bi. In our tests it moved some heavy elements' by next to nothing, and Bi's in Bi₂Se₃ by over half.", "The line was fitted to shifts from −1.47 to +2.45 mm/s, so one outside that range may be further off."], "caution": "The crystal's structure or ground state is in some doubt; see the notes after the results.", "structure": {"cell": {"a": 4.75, "c": 9.14}, "sites": [["Ba", "2g", 0, 0, 0.2364], ["Au", "1c", "1/3", "2/3", 0], ["Au", "1f", "2/3", "1/3", 0.5], ["Bi", "1d", "1/3", "2/3", 0.5], ["As", "1e", "2/3", "1/3", 0]], "relaxed_in": "r²SCAN+rVV10", "starting_structure": "a calculated one from the Open Quantum Materials Database"}, "values": {"sites": {"Au1": {"isomer_shift_mm_per_s": null, "quadrupole_splitting_mm_per_s": 3.98, "Vzz_1e21_V_per_m2": 37.6, "asymmetry": 0, "Vzz_axis": "along c"}, "Au2": {"isomer_shift_mm_per_s": null, "quadrupole_splitting_mm_per_s": 4.16, "Vzz_1e21_V_per_m2": 39.2, "asymmetry": 0, "Vzz_axis": "along c"}}}, "ground_state": {"method": "r²SCAN+rVV10", "program": "dft", "energy_above_hull_meV_per_atom": 34, "magnetic_order": "none"}, "notes_on_the_results": {"notes": ["The parameters are for atoms at rest. Velocities are for the γ ray of 77.3 keV. The splitting has the sign of eQVzz, for the ground level's tabulated quadrupole moment Q of +547 mb (Stone, IAEA, INDC(NDS)-0833, 2021). A site's number counts its element's sites in the structure's order.", "At Au1 the isomer shift comes out as +3.05 mm/s.", "At Au2 the isomer shift comes out as +3.72 mm/s.", "By Löwdin's projections in the DFT code, Au1's d orbitals hold 9.68 electrons, and dxy + dx²−y² − (dxz + dyz)/2 − dz² is −0.04, with z along the axis of Vzz; Au2's d orbitals hold 9.70 electrons, and dxy + dx²−y² − (dxz + dyz)/2 − dz² is −0.04, with z along the axis of Vzz. These counts move charge from anions to cations, so they compare only between sites with like neighbours, and to about 0.03 electron. A positive imbalance makes Vzz more positive, but uneven p orbitals, which aren't counted, often outweigh it.", "The isomer shift is against a source in Pt, from the density at the nucleus by a straight line that is fitted to the measured shifts of 12 sites. It misses those by nearly a fifth of their range, so the shift isn't given as a value.", "The remaining notes are on the crystal's structure and ground state.", "The ground state's bands, in r²SCAN+rVV10, touch or overlap only slightly, and that functional can close a real gap."]}, "run_times": {"this_property": ["r²SCAN+rVV10 single point with electric field gradients (6 atoms, 2,601 k-points): 85 s on 4 vCPUs (Intel Xeon).", "r²SCAN+rVV10 single point with electric field gradients on a coarser k-mesh as a check (6 atoms, 1,372 k-points): 35 s on 4 vCPUs (Intel Xeon).", "r²SCAN+rVV10 single point (6 atoms, 256 k-points): 19 s on 4 vCPUs (AMD EPYC).", "Together these used 9.3 vCPU-minutes."]}}